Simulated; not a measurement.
{"formula": "Ba3Zr2Se7", "space_group": "I4/mmm", "property": "band gap", "method": {"name": "HSE06, without phonons or spin–orbit coupling, but for the values that name the coupling", "program": "dft"}, "notes": ["Coordinates of k are in the reciprocal axes of the conventional cell."], "values": {"band_gap_eV": 0.74, "gap_type": "indirect", "valence_top_at": "zone-boundary point k = (0.5, 0.5, 0)", "conduction_bottom_at": "Γ", "least_direct_gap_eV": 1.1, "least_direct_gap_at": "Γ", "band_gap_with_spin_orbit_eV": 0.72}, "structure": {"cell": {"a": 5.209, "c": 26.641}, "sites": [["Ba", "2a", 0, 0, 0], ["Ba", "4e", 0, 0, 0.18], ["Zr", "4e", 0, 0, 0.3987], ["Se", "2b", 0, 0, 0.5], ["Se", "4e", 0, 0, 0.3], ["Se", "8g", 0, 0.5, 0.096]], "relaxed_in": "r²SCAN+rVV10", "starting_structure": "a calculated one from the Alexandria database"}, "ground_state": {"method": "r²SCAN+rVV10", "program": "dft", "energy_above_hull_meV_per_atom": 55, "band_gap_eV": 0.4, "magnetic_order": "none"}, "notes_on_the_results": {"notes": ["The gap with spin–orbit coupling is HSE06's, less the 0.02 eV that the coupling takes from the gap in r²SCAN on this structure."], "on_the_method": {"known_error": "In our tests on 27 semiconductors to which it gave under 1 eV, HSE06 missed the measured gap by 0.2 eV on average."}}, "run_times": {"this_property": ["HSE06 single point with band energies (12 atoms, 49 k-points, bands at 4 k-points): 39 s on 16 vCPUs (AMD EPYC).", "r²SCAN single point, 2 runs (12 atoms): 8 s (25 k-points) and 18 s (100 k-points) on 4 vCPUs (AMD EPYC).", "r²SCAN single point with band energies (12 atoms, 72 k-points, bands at 57 k-points): 11 s on 16 vCPUs (AMD EPYC).", "r²SCAN single point with band energies (12 atoms, 72 k-points, bands at 20 k-points): 23 s on 4 vCPUs (AMD EPYC).", "r²SCAN+SOC single point with band energies (12 atoms, 49 k-points, with a search for the band edges over many further k-points): 20 s on 16 vCPUs (AMD EPYC).", "Together these used 22 vCPU-minutes.", "Of these, the runs added for a study of the band edges with spin–orbit coupling (methods run: r²SCAN, r²SCAN+SOC) used 12 vCPU-minutes.", "A calculation may also rest on runs that weren't added for it."]}}